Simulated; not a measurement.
{"formula": "RbAl(NH2)4", "space_group": "P4/n", "property": "Seebeck coefficient against doping and temperature", "of": {"carriers": "holes"}, "method": {"name": "Boltzmann equation at a constant relaxation time, on r²SCAN's bands with spin–orbit coupling and without rVV10", "program": "The DFT code and BoltzTraP2 26.3.1", "known_error": "In our only tests with gaps over 1 eV in r²SCAN, on three oxides and TiCoSb, whose gaps reach 2.2 eV, it fell short of all 14 measured coefficients, typically by a third."}, "notes": ["BoltzTraP2 interpolated the bands from 94 k-points that symmetry leaves distinct, and misses further points near the edges by about 1 meV.", "Each mass is that of one parabolic band with as many holes and the same conductivity or Seebeck coefficient.", "The values without an axis are for grains of all orientations side by side.", "While one sign of carrier conducts, the coefficient depends on how the relaxation time changes with energy, and not on its length. The second set of values has scattering in proportion to the density of states, which in doped crystals missed measurements by more, nearly always falling short, and sometimes had the wrong sign.", "Doping only moves the Fermi level in the static crystal's bands, which is crude at 10²¹ per cm³. Phonon drag and polarons are left out, and whether the crystal can be so doped or so heated isn't calculated.", "The remaining notes are on the crystal's structure and ground state.", "The gap in r²SCAN+rVV10 is typically 20 to 30% too narrow, by our tests."], "caution": "Some of these results are doubtful; see the notes after them.", "structure": {"origin_choice": 2, "cell": {"a": 7.181, "c": 5.164}, "sites": [["Rb", "2c", 0.25, 0.25, 0.232], ["Al", "2a", 0.25, 0.75, 0], ["N", "8g", 0.0788, 0.6523, 0.2308], ["H", "8g", 0.0381, 0.4236, 0.8008], ["H", "8g", 0.0665, 0.7141, 0.4066]], "relaxed_in": "r²SCAN+rVV10", "starting_structure": "a measured one from the Crystallography Open Database"}, "values": {"net_doping_per_cm3": [1e+18, 1e+19, 1e+20, 1e+21], "seebeck_coefficient_microvolt_per_K": {"300 K": [761, 563, 364, 166], "600 K": [805, 606, 408, 207], "900 K": [821, 623, 424, 222]}, "seebeck_coefficient_with_scattering_by_density_of_states_microvolt_per_K": {"300 K": [767, 568, 370, 174], "600 K": [807, 608, 410, 207], "900 K": [821, 623, 424, 221]}, "seebeck_coefficient_by_axis_microvolt_per_K": {"a": {"300 K": [764, 566, 367, 171], "600 K": [818, 620, 421, 222], "900 K": [838, 640, 441, 240]}, "c": {"300 K": [760, 562, 364, 165], "600 K": [800, 602, 403, 201], "900 K": [815, 616, 418, 215]}}, "conductivity_over_relaxation_time_1e18_per_ohm_m_s": {"300 K": [0.0046, 0.046, 0.46, 4.4], "600 K": [0.0041, 0.041, 0.41, 4.0], "900 K": [0.0036, 0.036, 0.36, 3.4]}, "conductivity_over_relaxation_time_by_axis_1e18_per_ohm_m_s": {"a": {"300 K": [0.0017, 0.017, 0.17, 1.6], "600 K": [0.0016, 0.016, 0.16, 1.6], "900 K": [0.0015, 0.015, 0.15, 1.5]}, "c": {"300 K": [0.01, 0.1, 1.0, 10], "600 K": [0.0092, 0.091, 0.91, 8.8], "900 K": [0.0077, 0.077, 0.77, 7.3]}}, "fermi_level_below_the_valence_band_top_eV": {"300 K": [-0.18, -0.12, -0.06, 0.01], "600 K": [-0.39, -0.27, -0.15, -0.02], "900 K": [-0.62, -0.44, -0.26, -0.07]}, "conductivity_mass_in_electron_masses": {"300 K": [6.1, 6.1, 6.1, 6.3], "600 K": [6.8, 6.8, 6.8, 7.0], "900 K": [7.9, 7.9, 7.9, 8.2]}, "seebeck_mass_in_electron_masses": {"300 K": [8.0, 8.0, 7.9, 7.1], "600 K": [5.6, 5.6, 5.5, 5.1], "900 K": [4.2, 4.2, 4.2, 3.9]}, "highest_power_factor_over_relaxation_time_1e10_W_per_m_K2_s": {"300 K": 12, "600 K": 17, "900 K": 17}, "doping_at_that_power_factor_per_cm3": {"300 K": 9e+20, "600 K": 1e+21, "900 K": 1e+21}, "seebeck_coefficient_at_that_power_factor_microvolt_per_K": {"300 K": 176, "600 K": 207, "900 K": 222}, "gap_of_these_bands_eV": 3.9}, "ground_state": {"method": "r²SCAN+rVV10", "program": "dft", "energy_above_hull_meV_per_atom": 0, "magnetic_order": "none"}, "notes_on_the_results": {"notes": ["The holes are so heavy that they may hop rather than move in bands, which the calculation assumes.", "The bands have a gap of 3.90 eV, against a gap of 3.90 eV without spin–orbit coupling.", "Within 0.3 eV of their top, the valence bands have maxima at Γ (one valley) and at M (one valley, 0.03 eV lower). Valleys with a barrier of under 15 meV between them count as one.", "The highest power factor is sought among the dopings of 10¹⁷ to 10²¹ per cm³ that give the coefficient the carriers' own sign, and leave the Fermi level within 0.5 eV of the gap. At 600 and 900 K it is still rising at one of those limits.", "The remaining notes are on the crystal's structure and ground state.", "Its volume ends 10% smaller than in the measured structure from which it began. The calculation leaves out thermal and zero-point expansion."]}, "run_times": {"this_property": ["r²SCAN single point (28 atoms, 48 k-points): 7 s on 4 vCPUs (AMD EPYC).", "r²SCAN single point (28 atoms, 144 k-points): 6 s on 16 vCPUs (AMD EPYC).", "r²SCAN single point with band energies (28 atoms, 48 k-points, bands at 58 k-points): 8 s on 16 vCPUs (AMD EPYC).", "r²SCAN single point with band energies (28 atoms, 48 k-points, bands at 8 k-points): 8 s on 4 vCPUs (AMD EPYC).", "r²SCAN+SOC single point with band energies, 3 runs (28 atoms, 48 k-points): from 11 s (bands at 23 k-points) to 19 s (bands at 71 k-points) on 16 vCPUs (AMD EPYC), summing to 43 s.", "BoltzTraP2, band interpolation and Boltzmann transport (28 atoms, 9 bands, 94 irreducible k-points): 4 s on 4 vCPUs (Intel Xeon).", "BoltzTraP2, band interpolation and search for valleys (28 atoms, 9 bands, 94 irreducible k-points): 2 s on 4 vCPUs (Intel Xeon).", "Together these used 17 vCPU-minutes."]}}